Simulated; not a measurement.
{"series": "A molecule breaks one of a surface atom's bonds (the etchant: PF₅; the proton's relay: none; the atom's end groups: F; the atom's bonds to the solid: 3; the kind of bond: one to the solid)", "what_changes": "the surface and its site", "about": "These values are gathered from the members' own records, and the series may have further members that aren't given here. A pair of members is compared in the methods that have both. The methods disagree on it if two put it in opposite orders, each by more than any stated margin, and it's otherwise too close to tell if one is within that margin. Signs are counted likewise. A percentage is null where the mean size is within the margin. Agreement between methods doesn't show that they're right.", "quantities": [{"quantity": "the barrier from the lowest earlier minimum on the surface to the saddle, in eV", "methods_and_checks": ["Plane-wave PAW DFT on slabs in VASP 6.6.1, with no zero-point terms. A learned potential proposed the structures, r²SCAN+rVV10 converged them, and any other method is a single point on those. Where 17 saddles from the same search were set against experiments, mostly for small molecules on silicon and metals, r²SCAN+rVV10's energy from the gas was off by 0.38 eV on average (70% of their mean size), and too low in 16. Against seven measured activation energies of eliminations from silanes, halodisilanes and germanes in the gas, r²SCAN+rVV10 with zero-point terms was off by 0.18 eV on average (8%), and missed our mark on the changes between like reactions (0.28 eV off, or about 100% of their mean size). On those molecules ωB97M-V (7%) and CCSD(T) (5%) met our marks. The highest step of one atom's removal didn't predict the measured activation energies of eight whole etches of Si and SiO₂, and missed our mark. Three of those, all by halogens or their atoms, had a stage for which no path to a stable product was found, and the other five were off by 0.8 eV on average (about 80%). These checks, and any counts of repeated searches, are from calculations in our DFT code, another code. The quickest 26 of 28 steps that were searched afresh in both codes had the same sort of outcome, though in one a search found only a part of the path. Their r²SCAN+rVV10 barriers and other energies differed by a mean 0.018 eV (under 2%), and by at most 0.05 eV but for two reaction energies (0.13 and 0.28 eV), whose searches probably found different products. The other 2 weren't compared. RPBE has no dispersion term, so can put a state that dispersion binds, as it does a large adsorbed molecule, far too high. The methods' agreement is therefore also counted without it. A value “on a cluster” is a hybrid's on the slab, corrected to the named method on a cluster that is cut from it, and so isn't independent of that hybrid's."], "members": [{"member": "amorphous SiO₂ with 4.1 OH per nm²; site 1; (*O)₃SiF; bond to *O (a back bond)", "note": "Its own record lists a doubt. It counts from a form of the surface 0.25 eV below the prepared one.", "r²SCAN+rVV10": 1.21, "HSE06-D3(BJ)": 1.39, "rev-vdW-DF2": 1.22, "RPBE": 1.6, "ωB97M-V on a cluster": 1.29}, {"member": "α-cristobalite SiO₂(101) with 4.9 single silanols per nm²; site 1; (*O)₃SiF; bond to *O (a back bond)", "r²SCAN+rVV10": 1.06, "HSE06-D3(BJ)": 1.23, "rev-vdW-DF2": 1.1, "RPBE": 1.81, "ωB97M-V on a cluster": 1.14}, {"member": "β-Si₃N₄(0001) with 6.0 NH₂ and 6.0 NH per nm²; site 1; (*N)₂(*NH)SiF; bond to *NH (a back bond)", "note": "Other bonds changed too, so its value isn't this step's. The bond may stay as a dative one, so this is an addition across it. Its path starts after some of the surface's atoms have changed their bonds, whose barrier wasn't calculated. Its path starts from an adduct with the surface, whose forming wasn't followed."}], "agreement": {"margin": 0.03, "all methods but RPBE and ωB97M-V on a cluster": {"on_each_member's_sign": {"agree": 2, "disagree": 0}, "on_each_pair's_order": {"agree": 1, "disagree": 0}}, "all methods": {"on_each_member's_sign": {"agree": 2, "disagree": 0}, "on_each_pair's_order": {"agree": 0, "disagree": 1}}, "HSE06-D3(BJ) against r²SCAN+rVV10": {"on_each_member's_sign": {"agree": 2, "disagree": 0}, "on_each_pair's_order": {"agree": 1, "disagree": 0}, "mean_difference": 0.175, "mean_absolute_difference_as_percent_of_the_mean_size": 15.4, "mean_absolute_difference_in_changes_between_members_as_percent_of_their_mean_size": 6.7}, "rev-vdW-DF2 against r²SCAN+rVV10": {"on_each_member's_sign": {"agree": 2, "disagree": 0}, "on_each_pair's_order": {"agree": 1, "disagree": 0}, "mean_difference": 0.025, "mean_absolute_difference_as_percent_of_the_mean_size": 2.2, "mean_absolute_difference_in_changes_between_members_as_percent_of_their_mean_size": 20.0}, "RPBE against r²SCAN+rVV10": {"on_each_member's_sign": {"agree": 2, "disagree": 0}, "on_each_pair's_order": {"agree": 0, "disagree": 1}, "mean_difference": 0.57, "mean_absolute_difference_as_percent_of_the_mean_size": 50.2, "mean_absolute_difference_in_changes_between_members_as_percent_of_their_mean_size": 240.0}, "ωB97M-V on a cluster against r²SCAN+rVV10": {"on_each_member's_sign": {"agree": 2, "disagree": 0}, "on_each_pair's_order": {"agree": 1, "disagree": 0}, "mean_difference": 0.08, "mean_absolute_difference_as_percent_of_the_mean_size": 7.0, "mean_absolute_difference_in_changes_between_members_as_percent_of_their_mean_size": 0.0}}}, {"quantity": "the largest rise on the whole way from the reactants to the products, any desorption included, in eV", "methods_and_checks": ["Plane-wave PAW DFT on slabs in VASP 6.6.1, with no zero-point terms. A learned potential proposed the structures, r²SCAN+rVV10 converged them, and any other method is a single point on those. Where 17 saddles from the same search were set against experiments, mostly for small molecules on silicon and metals, r²SCAN+rVV10's energy from the gas was off by 0.38 eV on average (70% of their mean size), and too low in 16. Against seven measured activation energies of eliminations from silanes, halodisilanes and germanes in the gas, r²SCAN+rVV10 with zero-point terms was off by 0.18 eV on average (8%), and missed our mark on the changes between like reactions (0.28 eV off, or about 100% of their mean size). On those molecules ωB97M-V (7%) and CCSD(T) (5%) met our marks. The highest step of one atom's removal didn't predict the measured activation energies of eight whole etches of Si and SiO₂, and missed our mark. Three of those, all by halogens or their atoms, had a stage for which no path to a stable product was found, and the other five were off by 0.8 eV on average (about 80%). These checks, and any counts of repeated searches, are from calculations in our DFT code, another code. The quickest 26 of 28 steps that were searched afresh in both codes had the same sort of outcome, though in one a search found only a part of the path. Their r²SCAN+rVV10 barriers and other energies differed by a mean 0.018 eV (under 2%), and by at most 0.05 eV but for two reaction energies (0.13 and 0.28 eV), whose searches probably found different products. The other 2 weren't compared. RPBE has no dispersion term, so can put a state that dispersion binds, as it does a large adsorbed molecule, far too high. The methods' agreement is therefore also counted without it. A value “on a cluster” is a hybrid's on the slab, corrected to the named method on a cluster that is cut from it, and so isn't independent of that hybrid's."], "members": [{"member": "amorphous SiO₂ with 4.1 OH per nm²; site 1; (*O)₃SiF; bond to *O (a back bond)", "note": "Its own record lists a doubt. It counts from a form of the surface 0.25 eV below the prepared one.", "r²SCAN+rVV10": 1.21, "HSE06-D3(BJ)": 1.39, "rev-vdW-DF2": 1.22, "RPBE": 1.84, "ωB97M-V on a cluster": 1.29}, {"member": "α-cristobalite SiO₂(101) with 4.9 single silanols per nm²; site 1; (*O)₃SiF; bond to *O (a back bond)", "r²SCAN+rVV10": 1.06, "HSE06-D3(BJ)": 1.23, "rev-vdW-DF2": 1.1, "RPBE": 1.98, "ωB97M-V on a cluster": 1.14}, {"member": "β-Si₃N₄(0001) with 6.0 NH₂ and 6.0 NH per nm²; site 1; (*N)₂(*NH)SiF; bond to *NH (a back bond)", "note": "Other bonds changed too, so its value isn't this step's. The bond may stay as a dative one, so this is an addition across it. Its path starts after some of the surface's atoms have changed their bonds, whose barrier wasn't calculated. Its path starts from an adduct with the surface, whose forming wasn't followed."}], "agreement": {"margin": 0.03, "all methods but RPBE and ωB97M-V on a cluster": {"on_each_member's_sign": {"agree": 2, "disagree": 0}, "on_each_pair's_order": {"agree": 1, "disagree": 0}}, "all methods": {"on_each_member's_sign": {"agree": 2, "disagree": 0}, "on_each_pair's_order": {"agree": 0, "disagree": 1}}, "HSE06-D3(BJ) against r²SCAN+rVV10": {"on_each_member's_sign": {"agree": 2, "disagree": 0}, "on_each_pair's_order": {"agree": 1, "disagree": 0}, "mean_difference": 0.175, "mean_absolute_difference_as_percent_of_the_mean_size": 15.4, "mean_absolute_difference_in_changes_between_members_as_percent_of_their_mean_size": 6.7}, "rev-vdW-DF2 against r²SCAN+rVV10": {"on_each_member's_sign": {"agree": 2, "disagree": 0}, "on_each_pair's_order": {"agree": 1, "disagree": 0}, "mean_difference": 0.025, "mean_absolute_difference_as_percent_of_the_mean_size": 2.2, "mean_absolute_difference_in_changes_between_members_as_percent_of_their_mean_size": 20.0}, "RPBE against r²SCAN+rVV10": {"on_each_member's_sign": {"agree": 2, "disagree": 0}, "on_each_pair's_order": {"agree": 0, "disagree": 1}, "mean_difference": 0.775, "mean_absolute_difference_as_percent_of_the_mean_size": 68.3, "mean_absolute_difference_in_changes_between_members_as_percent_of_their_mean_size": 193.3}, "ωB97M-V on a cluster against r²SCAN+rVV10": {"on_each_member's_sign": {"agree": 2, "disagree": 0}, "on_each_pair's_order": {"agree": 1, "disagree": 0}, "mean_difference": 0.08, "mean_absolute_difference_as_percent_of_the_mean_size": 7.0, "mean_absolute_difference_in_changes_between_members_as_percent_of_their_mean_size": 0.0}}}, {"quantity": "the saddle's energy from the gas, in eV", "methods_and_checks": ["Plane-wave PAW DFT on slabs in VASP 6.6.1, with no zero-point terms. A learned potential proposed the structures, r²SCAN+rVV10 converged them, and any other method is a single point on those. Where 17 saddles from the same search were set against experiments, mostly for small molecules on silicon and metals, r²SCAN+rVV10's energy from the gas was off by 0.38 eV on average (70% of their mean size), and too low in 16. Against seven measured activation energies of eliminations from silanes, halodisilanes and germanes in the gas, r²SCAN+rVV10 with zero-point terms was off by 0.18 eV on average (8%), and missed our mark on the changes between like reactions (0.28 eV off, or about 100% of their mean size). On those molecules ωB97M-V (7%) and CCSD(T) (5%) met our marks. The highest step of one atom's removal didn't predict the measured activation energies of eight whole etches of Si and SiO₂, and missed our mark. Three of those, all by halogens or their atoms, had a stage for which no path to a stable product was found, and the other five were off by 0.8 eV on average (about 80%). These checks, and any counts of repeated searches, are from calculations in our DFT code, another code. The quickest 26 of 28 steps that were searched afresh in both codes had the same sort of outcome, though in one a search found only a part of the path. Their r²SCAN+rVV10 barriers and other energies differed by a mean 0.018 eV (under 2%), and by at most 0.05 eV but for two reaction energies (0.13 and 0.28 eV), whose searches probably found different products. The other 2 weren't compared. RPBE has no dispersion term, so can put a state that dispersion binds, as it does a large adsorbed molecule, far too high. The methods' agreement is therefore also counted without it. A value “on a cluster” is a hybrid's on the slab, corrected to the named method on a cluster that is cut from it, and so isn't independent of that hybrid's."], "members": [{"member": "amorphous SiO₂ with 4.1 OH per nm²; site 1; (*O)₃SiF; bond to *O (a back bond)", "note": "Its own record lists a doubt. It counts from a form of the surface 0.25 eV below the prepared one.", "r²SCAN+rVV10": 0.75, "HSE06-D3(BJ)": 0.94, "rev-vdW-DF2": 0.85, "RPBE": 1.84, "ωB97M-V on a cluster": 0.84}, {"member": "α-cristobalite SiO₂(101) with 4.9 single silanols per nm²; site 1; (*O)₃SiF; bond to *O (a back bond)", "r²SCAN+rVV10": 0.74, "HSE06-D3(BJ)": 0.95, "rev-vdW-DF2": 0.86, "RPBE": 1.98, "ωB97M-V on a cluster": 0.84}, {"member": "β-Si₃N₄(0001) with 6.0 NH₂ and 6.0 NH per nm²; site 1; (*N)₂(*NH)SiF; bond to *NH (a back bond)", "note": "Other bonds changed too, so its value isn't this step's. The bond may stay as a dative one, so this is an addition across it. Its path starts after some of the surface's atoms have changed their bonds, whose barrier wasn't calculated. Its path starts from an adduct with the surface, whose forming wasn't followed."}], "agreement": {"margin": 0.03, "all methods but RPBE and ωB97M-V on a cluster": {"on_each_member's_sign": {"agree": 2, "disagree": 0}, "on_each_pair's_order": {"agree": 0, "disagree": 0, "too_close_to_tell": 1}}, "all methods": {"on_each_member's_sign": {"agree": 2, "disagree": 0}, "on_each_pair's_order": {"agree": 0, "disagree": 0, "too_close_to_tell": 1}}, "HSE06-D3(BJ) against r²SCAN+rVV10": {"on_each_member's_sign": {"agree": 2, "disagree": 0}, "on_each_pair's_order": {"agree": 0, "disagree": 0, "too_close_to_tell": 1}, "mean_difference": 0.2, "mean_absolute_difference_as_percent_of_the_mean_size": 26.8, "mean_absolute_difference_in_changes_between_members_as_percent_of_their_mean_size": null}, "rev-vdW-DF2 against r²SCAN+rVV10": {"on_each_member's_sign": {"agree": 2, "disagree": 0}, "on_each_pair's_order": {"agree": 0, "disagree": 0, "too_close_to_tell": 1}, "mean_difference": 0.11, "mean_absolute_difference_as_percent_of_the_mean_size": 14.8, "mean_absolute_difference_in_changes_between_members_as_percent_of_their_mean_size": null}, "RPBE against r²SCAN+rVV10": {"on_each_member's_sign": {"agree": 2, "disagree": 0}, "on_each_pair's_order": {"agree": 0, "disagree": 0, "too_close_to_tell": 1}, "mean_difference": 1.17, "mean_absolute_difference_as_percent_of_the_mean_size": 156.4, "mean_absolute_difference_in_changes_between_members_as_percent_of_their_mean_size": null}, "ωB97M-V on a cluster against r²SCAN+rVV10": {"on_each_member's_sign": {"agree": 2, "disagree": 0}, "on_each_pair's_order": {"agree": 0, "disagree": 0, "too_close_to_tell": 1}, "mean_difference": 0.095, "mean_absolute_difference_as_percent_of_the_mean_size": 12.8, "mean_absolute_difference_in_changes_between_members_as_percent_of_their_mean_size": null}}}, {"quantity": "the adsorption energy, in eV", "methods_and_checks": ["Plane-wave PAW DFT on slabs in VASP 6.6.1, with no zero-point terms. A learned potential proposed the structures, r²SCAN+rVV10 converged them, and any other method is a single point on those. Where 17 saddles from the same search were set against experiments, mostly for small molecules on silicon and metals, r²SCAN+rVV10's energy from the gas was off by 0.38 eV on average (70% of their mean size), and too low in 16. Against seven measured activation energies of eliminations from silanes, halodisilanes and germanes in the gas, r²SCAN+rVV10 with zero-point terms was off by 0.18 eV on average (8%), and missed our mark on the changes between like reactions (0.28 eV off, or about 100% of their mean size). On those molecules ωB97M-V (7%) and CCSD(T) (5%) met our marks. The highest step of one atom's removal didn't predict the measured activation energies of eight whole etches of Si and SiO₂, and missed our mark. Three of those, all by halogens or their atoms, had a stage for which no path to a stable product was found, and the other five were off by 0.8 eV on average (about 80%). These checks, and any counts of repeated searches, are from calculations in our DFT code, another code. The quickest 26 of 28 steps that were searched afresh in both codes had the same sort of outcome, though in one a search found only a part of the path. Their r²SCAN+rVV10 barriers and other energies differed by a mean 0.018 eV (under 2%), and by at most 0.05 eV but for two reaction energies (0.13 and 0.28 eV), whose searches probably found different products. The other 2 weren't compared. RPBE has no dispersion term, so can put a state that dispersion binds, as it does a large adsorbed molecule, far too high. The methods' agreement is therefore also counted without it. A value “on a cluster” is a hybrid's on the slab, corrected to the named method on a cluster that is cut from it, and so isn't independent of that hybrid's."], "members": [{"member": "amorphous SiO₂ with 4.1 OH per nm²; site 1; (*O)₃SiF; bond to *O (a back bond)", "note": "Its own record lists a doubt. It counts from a form of the surface 0.25 eV below the prepared one.", "r²SCAN+rVV10": -0.46, "HSE06-D3(BJ)": -0.45, "rev-vdW-DF2": -0.37, "RPBE": 0.24, "ωB97M-V on a cluster": -0.45}, {"member": "α-cristobalite SiO₂(101) with 4.9 single silanols per nm²; site 1; (*O)₃SiF; bond to *O (a back bond)", "r²SCAN+rVV10": -0.32, "HSE06-D3(BJ)": -0.28, "rev-vdW-DF2": -0.24, "RPBE": 0.17, "ωB97M-V on a cluster": -0.29}, {"member": "β-Si₃N₄(0001) with 6.0 NH₂ and 6.0 NH per nm²; site 1; (*N)₂(*NH)SiF; bond to *NH (a back bond)", "note": "Its own record lists a doubt. The bond may stay as a dative one, so this is an addition across it. Its path starts after some of the surface's atoms have changed their bonds, whose barrier wasn't calculated. Its path starts from an adduct with the surface, whose forming wasn't followed.", "r²SCAN+rVV10": -0.52, "HSE06-D3(BJ)": -0.43, "rev-vdW-DF2": -0.4, "RPBE": 0.25, "ωB97M-V on a cluster": -0.48}], "agreement": {"margin": 0.03, "all methods but RPBE and ωB97M-V on a cluster": {"on_each_member's_sign": {"agree": 3, "disagree": 0}, "on_each_pair's_order": {"agree": 2, "disagree": 0, "too_close_to_tell": 1}}, "all methods": {"on_each_member's_sign": {"agree": 0, "disagree": 3}, "on_each_pair's_order": {"agree": 0, "disagree": 2, "too_close_to_tell": 1}}, "HSE06-D3(BJ) against r²SCAN+rVV10": {"on_each_member's_sign": {"agree": 3, "disagree": 0}, "on_each_pair's_order": {"agree": 2, "disagree": 0, "too_close_to_tell": 1}, "mean_difference": 0.0467, "mean_absolute_difference_as_percent_of_the_mean_size": 10.8, "mean_absolute_difference_in_changes_between_members_as_percent_of_their_mean_size": 40.0}, "rev-vdW-DF2 against r²SCAN+rVV10": {"on_each_member's_sign": {"agree": 3, "disagree": 0}, "on_each_pair's_order": {"agree": 2, "disagree": 0, "too_close_to_tell": 1}, "mean_difference": 0.0967, "mean_absolute_difference_as_percent_of_the_mean_size": 22.3, "mean_absolute_difference_in_changes_between_members_as_percent_of_their_mean_size": 20.0}, "RPBE against r²SCAN+rVV10": {"on_each_member's_sign": {"agree": 0, "disagree": 3}, "on_each_pair's_order": {"agree": 0, "disagree": 2, "too_close_to_tell": 1}, "mean_difference": 0.653, "mean_absolute_difference_as_percent_of_the_mean_size": 150.8, "mean_absolute_difference_in_changes_between_members_as_percent_of_their_mean_size": 140.0}, "ωB97M-V on a cluster against r²SCAN+rVV10": {"on_each_member's_sign": {"agree": 3, "disagree": 0}, "on_each_pair's_order": {"agree": 2, "disagree": 0, "too_close_to_tell": 1}, "mean_difference": 0.0267, "mean_absolute_difference_as_percent_of_the_mean_size": 6.2, "mean_absolute_difference_in_changes_between_members_as_percent_of_their_mean_size": 15.0}}}, {"quantity": "the reaction energy, in eV", "methods_and_checks": ["Plane-wave PAW DFT on slabs in VASP 6.6.1, with no zero-point terms. A learned potential proposed the structures, r²SCAN+rVV10 converged them, and any other method is a single point on those. Where 17 saddles from the same search were set against experiments, mostly for small molecules on silicon and metals, r²SCAN+rVV10's energy from the gas was off by 0.38 eV on average (70% of their mean size), and too low in 16. Against seven measured activation energies of eliminations from silanes, halodisilanes and germanes in the gas, r²SCAN+rVV10 with zero-point terms was off by 0.18 eV on average (8%), and missed our mark on the changes between like reactions (0.28 eV off, or about 100% of their mean size). On those molecules ωB97M-V (7%) and CCSD(T) (5%) met our marks. The highest step of one atom's removal didn't predict the measured activation energies of eight whole etches of Si and SiO₂, and missed our mark. Three of those, all by halogens or their atoms, had a stage for which no path to a stable product was found, and the other five were off by 0.8 eV on average (about 80%). These checks, and any counts of repeated searches, are from calculations in our DFT code, another code. The quickest 26 of 28 steps that were searched afresh in both codes had the same sort of outcome, though in one a search found only a part of the path. Their r²SCAN+rVV10 barriers and other energies differed by a mean 0.018 eV (under 2%), and by at most 0.05 eV but for two reaction energies (0.13 and 0.28 eV), whose searches probably found different products. The other 2 weren't compared. RPBE has no dispersion term, so can put a state that dispersion binds, as it does a large adsorbed molecule, far too high. The methods' agreement is therefore also counted without it. A value “on a cluster” is a hybrid's on the slab, corrected to the named method on a cluster that is cut from it, and so isn't independent of that hybrid's."], "members": [{"member": "amorphous SiO₂ with 4.1 OH per nm²; site 1; (*O)₃SiF; bond to *O (a back bond)", "note": "Its own record lists a doubt. It counts from a form of the surface 0.25 eV below the prepared one. It's to the lowest product found, which is at another bond or site than the path. The path's own is +0.02 eV in r²SCAN+rVV10.", "r²SCAN+rVV10": -1.58, "HSE06-D3(BJ)": -1.54, "rev-vdW-DF2": -1.43, "RPBE": -0.63}, {"member": "α-cristobalite SiO₂(101) with 4.9 single silanols per nm²; site 1; (*O)₃SiF; bond to *O (a back bond)", "note": "It's to the lowest product found. The path's own is +0.40 eV in r²SCAN+rVV10. r²SCAN+rVV10 chose that product, and in RPBE the record's other one is lower.", "r²SCAN+rVV10": 0.32, "HSE06-D3(BJ)": 0.52, "rev-vdW-DF2": 0.54, "RPBE": 1.73}, {"member": "β-Si₃N₄(0001) with 6.0 NH₂ and 6.0 NH per nm²; site 1; (*N)₂(*NH)SiF; bond to *NH (a back bond)", "note": "Other bonds changed too, so its value isn't this step's. The bond may stay as a dative one, so this is an addition across it. Its path starts after some of the surface's atoms have changed their bonds, whose barrier wasn't calculated. Its path starts from an adduct with the surface, whose forming wasn't followed."}], "agreement": {"margin": 0.03, "all methods but RPBE": {"on_each_member's_sign": {"agree": 2, "disagree": 0}, "on_each_pair's_order": {"agree": 1, "disagree": 0}}, "all methods": {"on_each_member's_sign": {"agree": 2, "disagree": 0}, "on_each_pair's_order": {"agree": 1, "disagree": 0}}, "HSE06-D3(BJ) against r²SCAN+rVV10": {"on_each_member's_sign": {"agree": 2, "disagree": 0}, "on_each_pair's_order": {"agree": 1, "disagree": 0}, "mean_difference": 0.12, "mean_absolute_difference_as_percent_of_the_mean_size": 12.6, "mean_absolute_difference_in_changes_between_members_as_percent_of_their_mean_size": 8.4}, "rev-vdW-DF2 against r²SCAN+rVV10": {"on_each_member's_sign": {"agree": 2, "disagree": 0}, "on_each_pair's_order": {"agree": 1, "disagree": 0}, "mean_difference": 0.185, "mean_absolute_difference_as_percent_of_the_mean_size": 19.5, "mean_absolute_difference_in_changes_between_members_as_percent_of_their_mean_size": 3.7}, "RPBE against r²SCAN+rVV10": {"on_each_member's_sign": {"agree": 2, "disagree": 0}, "on_each_pair's_order": {"agree": 1, "disagree": 0}, "mean_difference": 1.18, "mean_absolute_difference_as_percent_of_the_mean_size": 124.2, "mean_absolute_difference_in_changes_between_members_as_percent_of_their_mean_size": 24.2}}}]}